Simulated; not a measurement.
{"formula": "Pd2Pt3Zn3", "space_group": "Immm", "property": "relaxed structure and formation energy", "method": {"name": "r²SCAN", "program": "our DFT code", "known_error": "On alloys and other crystals with few anions or none in our tests, it missed measured formation enthalpies by 0.05 eV per atom and volumes by 1.5% on average. Its competing phases and elements may have used any of our builds. Put on one zero, their energies agreed within 0.13 meV per atom in nine of ten, but about one magnetic run in fifty ended in another state."}, "notes": ["A learned potential took the relaxation's first steps, and DFT finished it. No distortion of lower symmetry was looked for, except any that an order of spins or orbitals brings, so the crystal may be unstable against one.", "The values with spin–orbit coupling rest on a further run, with no atom moved. All the others leave it out. In our tests on six compounds, our DFT code and VASP differed by 0.01 eV per atom on average in the coupling's effect on the formation energy.", "The hull is built from a list of measured and predicted phases of these elements, in the same method. Most of those were relaxed by a learned potential and then loosely by DFT, which in a few left the potential's cell as it was.", "In our tests the cohesive energies of 22 transition metals missed by 0.4 eV per atom on average, and a compound carries its elements' errors in proportion.", "The states at the Fermi level are averaged over about 0.1 eV.", "A label such as Pt1 counts that element's sites, in the structure's order.", "The formation energy is relative to fcc Pd (ferromagnetic in r²SCAN, unlike the real metal; the moments lower that metal by about 10 meV per Pd atom), fcc Pt and hcp Zn.", "Our list of phases has no other structure of this formula, so none was compared."], "values": {"formation_energy_eV_per_atom": -0.476, "energy_above_hull_meV_per_atom": 33, "cohesive_energy_eV_per_atom": 4.18, "band_gap_eV": 0.0, "states_at_fermi_level_per_eV_per_atom": 0.37, "unenhanced_sommerfeld_coefficient_mJ_per_K2_per_mol_of_atoms": 0.88, "density_g_per_cm3": 14.29, "volume_Å3_per_atom": 14.44, "magnetic_order": "none", "formation_energy_with_spin_orbit_eV_per_atom": -0.454, "band_gap_with_spin_orbit_eV": 0.0, "states_at_fermi_level_with_spin_orbit_per_eV_per_atom": 0.39, "dimensions_of_bonding": 3, "is_polar": false, "nearest_neighbours_Å": {"Pd–Zn": 2.59, "Pt–Zn": 2.64}, "neighbours": {"Pd": "4 Zn (2 at 2.59 and 2 at 2.85 Å), 4 Pd at 2.73 Å and 4 Pt (2 at 2.77 and 2 at 2.79 Å) [cuboctahedron]", "Pt1": "8 Zn (4 at 2.70 and 4 at 2.73 Å) and 4 Pt at 2.77 Å [cuboctahedron]", "Pt2": "6 Zn (2 at 2.64 and 4 at 2.73 Å), 2 Pt at 2.77 Å and 4 Pd (2 at 2.77 and 2 at 2.79 Å) [cuboctahedron]", "Zn1": "8 Pt (4 at 2.64 and 4 at 2.73 Å) and 4 Zn at 2.83 Å [cuboctahedron]", "Zn2": "4 Pd (2 at 2.59 and 2 at 2.85 Å), 6 Pt (2 at 2.70 and 4 at 2.73 Å) and 2 Zn at 2.83 Å [cuboctahedron]"}, "lowest_mixture_of_other_formulas": [{"formula": "PdPt6Zn5", "space_group": "Immm", "share_of_atoms": 0.6, "formation_energy_eV_per_atom": -0.547, "structure_is_from": "Alexandria"}, {"formula": "Pd2Zn", "space_group": "Pnma", "share_of_atoms": 0.3, "formation_energy_eV_per_atom": -0.48, "structure_is_from": "the Materials Project"}, {"formula": "Pt3Zn", "space_group": "Pm-3m", "share_of_atoms": 0.1, "formation_energy_eV_per_atom": -0.364, "structure_is_from": "the Materials Project"}], "energy_above_that_mixture_meV_per_atom": 33}, "structure": {"cell": {"a": 3.671, "b": 4.033, "c": 15.609}, "sites": [["Pd", "4i", 0, 0, 0.2438], ["Pt", "2a", 0, 0, 0], ["Pt", "4j", 0.5, 0, 0.3781], ["Zn", "2c", 0.5, 0.5, 0], ["Zn", "4j", 0.5, 0, 0.1271]], "relaxed_in": "r²SCAN", "before_relaxation": {"source": "a calculated one from the Alexandria database", "space_group": "Immm", "cell": {"a": 3.734, "b": 4.056, "c": 15.733}, "sites": [["Pd", "4i", 0, 0, 0.245], ["Pt", "2a", 0, 0, 0], ["Pt", "4j", 0.5, 0, 0.378], ["Zn", "2c", 0.5, 0.5, 0], ["Zn", "4j", 0.5, 0, 0.1273]]}}, "notes_on_the_results": {"notes": ["No lower state came from starting with parallel or opposed spins."]}, "run_times": {"relaxation_and_ground_state": ["The learned potential PET-MAD, first guess at the structure, which DFT may not use (8 atoms): 14 s on 4 vCPUs (AMD EPYC).", "Our DFT code, r²SCAN single point, 10 runs (8 atoms): from 10 s (80 k-points, spin-polarised) to 24 s (800 k-points) on 4 vCPUs (AMD EPYC), summing to 2.6 min.", "Our DFT code, r²SCAN single point, 4 runs (16 atoms, spin-polarised, light settings): from 13 s (160 k-points) to 19 s (200 k-points) on 16 vCPUs (AMD EPYC), summing to 69 s.", "Our DFT code, r²SCAN relaxation (8 atoms, 384 k-points, 6 steps): 9 s on 16 vCPUs (AMD EPYC).", "Our DFT code, r²SCAN single point with band energies (8 atoms, 384 k-points, bands at 296 k-points): 15 s on 16 vCPUs (AMD EPYC).", "Our DFT code, r²SCAN single point with density of states (8 atoms, 200 k-points, 1,600-point k-mesh for the density of states): 12 s on 16 vCPUs (AMD EPYC).", "Our DFT code, r²SCAN+SOC single point with density of states (8 atoms, 200 k-points, 1,600-point k-mesh for the density of states): 31 s on 16 vCPUs (AMD EPYC).", "Together these used 48 vCPU-minutes."]}}